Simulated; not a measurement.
{"formula": "Ba2MnSnO6", "space_group": "Fm-3m", "property": "magnetocrystalline anisotropy and orbital moments", "method": {"name": "r²SCAN with spin–orbit coupling, in the projected form, by second variation", "program": "dft", "known_error": "On insulators with first-row d³ or high-spin d⁵ ions in our tests, it missed the measured anisotropy by up to 0.35 meV per magnetic atom. On eight of those in the DFT code, second variation missed by up to 0.13 meV, which was half of that crystal's measured value, and gave the wrong sign for one with a tiny anisotropy. r²SCAN has no unique form for spins that can tilt. On 60 random magnets with small cells, in the DFT code but with older PAW data and coarser k-meshes, the spin–orbit part in its multicollinear form, which we trust less, differed from the projected form's by a median of 21%, and had the other sign for 6. In the projected form, second variation came within 10% of self-consistent runs for 56 of the 58 of those that had both."}, "notes": ["These values belong to the calculated collinear order, which may well not be the real one, and another order would have others.", "The anisotropy is for 0 K, and includes the dipolar energy. We haven't tested the orbital moments against measurements.", "The remaining notes are on the crystal's structure and ground state.", "In our tests on oxides, the gap in r²SCAN with a U missed measured ones by 0.5 eV on average, and was about as often too wide as too narrow.", "r²SCAN+U can choose the wrong magnetic order, or give one to a crystal that really has none."], "values": {"anisotropy_constant_MJ_per_m3": 0.0016, "anisotropy_energy_meV_per_magnetic_atom": 0.0013, "easy_axis": "c", "direction_is_clear_of_the_known_error": false, "orbital_moments_μB": {"spins along c": {"Mn": -0.018}, "spins along a": {"Mn": -0.018}}}, "structure": {"cell": {"a": 8.035}, "sites": [["Ba", "8c", 0.25, 0.25, 0.25], ["Mn", "4a", 0, 0, 0], ["Sn", "4b", 0.5, 0.5, 0.5], ["O", "24e", 0.2418, 0, 0]], "relaxed_in": "r²SCAN+U (U = 1.7 eV on Mn)", "starting_structure": "a calculated one from the Alexandria database"}, "ground_state": {"method": "r²SCAN+U", "program": "dft", "energy_above_hull_meV_per_atom": 71, "magnetic_order": "antiferromagnetic"}, "notes_on_the_results": {"notes": ["In the calculated order, spins are opposed in 2/3 of the Mn–Mn pairs at 5.68 Å and in none at 8.03 Å. The real crystal's pattern can be another.", "Spin–orbit coupling is added to the collinear state by second variation. In r²SCAN the spin moments within atomic spheres are Mn ±2.52, O ±0.03 μB. This calculation leaves out the U, so its moments and gap differ from the ground state's. Without spin–orbit coupling, and on a rough k-mesh, the gap is about 0.8 eV.", "The easy axis comes out as c. Spins at right angles to it, along a, cost 0.0013 meV per magnetic atom more, so K = 0.0016 MJ/m³, to within about 0.0001 from the k-points and their smearing. K is less than semilocal functionals usually miss by in an insulator, so which direction is easier isn't settled. The order has less symmetry than the crystal, and this is for the domain whose spins are reversed by the shortest step along [011] and kept by that along [110].", "In meV per magnetic atom, the energy along a less that along c is made of +0.0127 from spin–orbit coupling in second variation and −0.0114 from the dipolar fields between the atoms (without a sample's shape). Half the change in each element's spin–orbit energy is Ba +0.0024, Mn +0.0138, Sn −0.0016, O −0.0011. That splits what two elements cause together equally between them, and would add up to the first part if second order were exact.", "Orbital moments are means over a site's atoms, projected on orthogonalised (Löwdin) atomic orbitals, in second variation, and positive where parallel to the atom's spin.", "The dipolar part is summed over the spin density of the run without spin–orbit coupling. It leaves out each atom's field on itself, taking an atom to be all the points that lie nearest to it. With touching spheres as the atoms, it would be −0.0113 meV per magnetic atom, in place of −0.0114.", "In its projected form, r²SCAN sees the spin density only along the direction that is being tested, so a tilt of the spins away from that direction has no exchange field.", "The finest k-mesh has 512 points, with a smearing of 0.05 eV. The directions are compared by their free energies at that smearing. The PAW data and the cutoff, of 594 eV, are the defaults of the DFT code."]}, "run_times": {"this_property": ["r²SCAN single point (20 atoms, 64 k-points, spin-polarised): 18 s on 4 vCPUs (Intel Xeon).", "NumPy and SciPy, dipolar sum over the spin density: 13 s on 4 vCPUs (Intel Xeon).", "r²SCAN single point with force-theorem magnetic anisotropy, continued from the converged state, 2 runs (20 atoms, 64 k-points, spin-polarised): 77 s and 3.3 min (512-point k-mesh for the non-self-consistent bands) on 4 vCPUs (Intel Xeon).", "Together these used 20 vCPU-minutes."]}}